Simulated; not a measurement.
{"formula": "NaEuP2O7", "space_group": "P2_1/c", "property": "refractive index and optical absorption", "method": {"name": "r²SCAN by independent particles, moved to HSE06's gap, without excitons, local fields, phonons or spin–orbit coupling", "program": "dft", "known_error": "We have no test on magnets, and in our tests on 54 other crystals with direct gaps over 1.2 eV, it missed the refractive index measured below the gap by 3% on average."}, "notes": ["Spin–orbit coupling, which is left out, splits a partly filled f shell, and may change the gap and this spectrum markedly.", "The onsets share the error of HSE06's gap. We have no test on trivalent europium, whose empty 4f level may set the gap, and in our tests on three chalcogenides of divalent europium, whose gaps start from 4f levels, HSE06 was 1 to 1.5 eV narrower than the measured gap.", "Coordinates of k are in the reciprocal axes of the conventional cell.", "The remaining notes are on the crystal's structure and ground state.", "r²SCAN puts Eu's filled 4f levels too high, which narrows the gap of a compound of divalent Eu or closes it, and its volume can be 5% too small. It also binds trivalent Eu too weakly, by about 0.6 eV for each Eu atom beyond its usual error, in our test against measurement.", "Beside the open 4f shell of trivalent Ce, Eu or Yb, the gap in r²SCAN usually opens at the 4f levels, and was 4 to 8 times too narrow in our tests on five oxides.", "r²SCAN can choose the wrong magnetic order, or give one to a crystal that really has none."], "caution": "Some of these results are doubtful; see the notes after them.", "values": {"refractive_index_at_long_wavelengths": 1.69, "electronic_permittivity": 2.85, "refractive_index_at_589_nm": 1.74, "refractive_index_at_589_nm_by_polarisation": {"along b": 1.7, "at 49° from c": 1.7, "at 27° from a": 1.83}, "birefringence_at_long_wavelengths": 0.091, "birefringence_at_589_nm": 0.138, "abbe_number": 11, "onset_of_direct_absorption_at_1_per_μm_eV": 3.0, "onset_above_band_gap_eV": 0.07, "onset_of_direct_absorption_at_10_per_μm_eV": 3.03, "direct_absorption_at_589_nm_per_μm": 0, "efficiency_of_an_ideal_solar_cell_0.5_μm_thick_by_direct_absorption_percent": 4.5}, "structure": {"cell": {"a": 5.264, "b": 8.414, "c": 13.439, "beta": 111.34}, "sites": [["Na", "4e", 0.1399, 0.1124, 0.4228], ["Eu", "4e", 0.4594, 0.1961, 0.7324], ["P", "4e", 0.0809, 0.5022, 0.3186], ["P", "4e", 0.2302, 0.7434, 0.9686], ["O", "4e", 0.0425, 0.16, 0.5867], ["O", "4e", 0.1328, 0.1741, 0.8244], ["O", "4e", 0.1889, 0.5705, 0.4378], ["O", "4e", 0.2236, 0.0409, 0.2309], ["O", "4e", 0.2546, 0.575, 0.2606], ["O", "4e", 0.3094, 0.7381, 0.0881], ["O", "4e", 0.4459, 0.6782, 0.929]], "relaxed_in": "r²SCAN", "starting_structure": "a calculated one from the Materials Project"}, "ground_state": {"method": "r²SCAN", "program": "dft", "energy_above_hull_meV_per_atom": 0, "magnetic_order": "antiferromagnetic", "kind_of_order_is_decided_in_this_method": false}, "notes_on_the_results": {"notes": ["Every transition is moved up by 2.41 eV, which makes the least direct gap 3.00 eV, as in HSE06. The band gap in HSE06 is 2.94 eV, and without phonons nothing is absorbed between the two.", "The transition across r²SCAN's least direct gap, at the zone-boundary point k = (0, 0.5, 0), is weak: its Kane energy 2|p|²/m is 0.02 eV, as a mean over polarisations. That is summed over the 2 transitions within about 0.03 eV of the lowest. No transition at that point up to 3.0 eV higher has a mean Kane energy of 1 eV. But absorption is strong just above that gap, so the transition across the least direct gap doesn't describe the edge.", "The polarisations' onsets lie close together: their spread, from where one reaches 1 per μm to where all do, is 0.01 eV.", "Up to 10 eV, the mean ε₂, smoothed by 0.1 eV, has peaks of 1.4 at 3.1 eV and 1.0 at 9.7 eV.", "Sunlight (AM1.5G) offers 2.2 mA/cm² above the band gap of 2.94 eV, of which a film 500 nm thick on a mirror, with no reflection at its front, absorbs 1.8 by direct transitions. With only the radiative loss of a perfect absorber with that gap, a film's efficiency would be 4.5%. That is as uncertain as the absorption near the edge.", "The shift exceeds the gap that it corrects, so the strength of the absorption near the edge is uncertain. Where that absorption is strong, the index is uncertain too, even at long wavelengths. In a magnet one shift for all transitions is crude, and those within an ion's own shell, which colour many such crystals, are missing. Local fields, which are strong in a molecule or a molecular ion, would lower the index most along its bonds, and can halve the birefringence. r²SCAN misplaces the f levels of Eu, so the transitions from or to them are unreliable.", "The remaining notes are on the crystal's structure and ground state.", "Its Eu has a moment of about 6 μB, which marks it as trivalent, or nearly so. The real trivalent ion has no moment in its ground state, since its orbital moment, which is left out here, cancels its spin. r²SCAN also puts its one empty majority-spin 4f level at or just above the Fermi level, which closes any real gap or makes it far too narrow.", "The magnetic order is undecided, since the lowest states are too close to rank with confidence."]}, "run_times": {"this_property": ["HSE06 single point with band energies (44 atoms, 16 k-points, bands at 4 k-points, spin-polarised): 1.9 min on 32 vCPUs (AMD EPYC).", "r²SCAN single point with independent-particle optics (44 atoms, 72 k-points, 36-point k-mesh for the optics, 327 bands, k·p interpolation between the k-points, spin-polarised): 3.6 min on 16 vCPUs (AMD EPYC).", "r²SCAN single point with independent-particle optics (44 atoms, 72 k-points, 1 k-point for the optics, 103 empty bands, spin-polarised): 5.4 min on 16 vCPUs (AMD EPYC).", "Together these used 3.4 vCPU-hours."]}}